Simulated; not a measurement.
{"formula": "MgCo2Mn2O8", "space_group": "Imm2", "property": "electronic permittivity and Born charges", "method": {"name": "HSE06 perturbation theory, with the ions held, on the structure from r²SCAN+U (U = 2.3 eV on Co and 1.7 eV on Mn), in its magnetic order", "program": "dft", "known_error": "In our tests of HSE06 on 15 magnetic insulators, beside four in which it gave no value or didn't finish, the electronic permittivity was typically 6% from the measured one, and no crystal's mean error was much over 10%, except in two compounds of Eu, whose values were 20 and 51% too high."}, "notes": ["The indices and the reflectance, at normal incidence, hold well below the gap and above the vibrations, and the polarisability is by Clausius and Mossotti's relation. A single permittivity is a mean over directions, and the single index and the reflectance follow from the mean electronic permittivity. The principal indices are listed lowest first, and the birefringence is their spread.", "Tensors have x along a and y in the plane of a and b, and a Born tensor is that of the atom at its site's listed position, with a row for each direction of the field. An element's sites are numbered in the structure's order.", "The structure's stability wasn't tested in HSE06.", "The remaining notes are on the crystal's structure and ground state.", "In our tests on oxides, the gap in r²SCAN with a U missed measured ones by 0.5 eV on average, and was about as often too wide as too narrow.", "r²SCAN+U can choose the wrong magnetic order, or give one to a crystal that really has none."], "caution": "The crystal's structure or ground state is in some doubt; see the notes after the results.", "structure": {"cell": {"a": 5.72, "b": 5.749, "c": 8.046}, "sites": [["Mg", "2a", 0, 0, 0], ["Co", "4c", 0.2471, 0, 0.3799], ["Mn", "4d", 0, 0.2448, 0.6246], ["O", "4c", 0.219, 0, 0.6161], ["O", "4c", 0.2774, 0, 0.1394], ["O", "4d", 0, 0.219, 0.3942], ["O", "4d", 0, 0.2783, 0.8641]], "relaxed_in": "r²SCAN+U (U = 2.3 eV on Co and 1.7 eV on Mn)", "starting_structure": "a calculated one from the Materials Project"}, "values": {"electronic_permittivity": 5.31, "refractive_index": 2.3, "principal_refractive_indices": [2.213, 2.313, 2.385], "birefringence": 0.172, "reflectance_below_the_gap": 0.156, "electronic_polarisability_Å3_per_formula_unit": 18.6, "electronic_permittivity_tensor": [[4.9, 0, 0], [0, 5.69, 0], [0, 0, 5.35]], "born_charges_e": [{"site": "Mg", "mean": 2.17, "tensor": [[2.27, 0, 0], [0, 2.05, 0], [0, 0, 2.19]]}, {"site": "Co", "mean": 2.44, "tensor": [[3.34, 0, -1.48], [0, 1.61, 0], [-1.79, 0, 2.37]]}, {"site": "Mn", "mean": 4.06, "tensor": [[2.29, 0, 0], [0, 5.79, 2.03], [0, 1.75, 4.11]]}, {"site": "O1", "mean": -1.68, "tensor": [[-1.12, 0, 0.64], [0, -2.48, 0], [0.53, 0, -1.45]]}, {"site": "O2", "mean": -2.22, "tensor": [[-1.73, 0, 0.5], [0, -3.02, 0], [0.49, 0, -1.9]]}, {"site": "O3", "mean": -1.61, "tensor": [[-1.8, 0, 0], [0, -1.2, -0.69], [0, -0.75, -1.83]]}, {"site": "O4", "mean": -2.08, "tensor": [[-2.11, 0, 0], [0, -1.73, -0.64], [0, -0.64, -2.39]]}]}, "ground_state": {"method": "r²SCAN+U", "program": "dft", "energy_above_hull_meV_per_atom": 31, "magnetic_order": "antiferromagnetic"}, "notes_on_the_results": {"notes": ["The remaining notes are on the crystal's structure and ground state.", "Learned potentials relaxed some other structures of this formula and put them higher, and DFT didn't calculate them, so one may still be lower."]}, "run_times": {"this_property": ["HSE06 single point (26 atoms, 3×3×3 k-mesh, spin-polarised): 3.0 min on 16 vCPUs (AMD EPYC).", "HSE06 DFPT permittivity and Born charges with their ground state (26 atoms, 3×3×3 k-mesh, further k-points of its own for the field's response, spin-polarised): 9.4 min on 32 vCPUs (Intel Xeon).", "Together these used 5.9 vCPU-hours."]}}